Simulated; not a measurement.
{"material": "V₂C on AlGaSb₂(110)", "family": "metallic compounds on III–V and II–VI semiconductors", "design": {"semiconductor": "AlGaSb2", "face": "(110)", "contact": "V2C"}, "name": "V₂C on AlGaSb₂(110)", "semiconductor": "AlGaSb2", "semiconductor_face": "(110)", "contact": "V2C", "contact_structure": "relaxed from COD 1533881", "contact_space_group": "Pbcn", "spin": "none, so any magnetic order is left out", "terminating_element": null, "segregated_element": null, "method": "Periodic cells of alternating semiconductor and contact, each with two interfaces and its own orientation of the contact, which takes the strain. The learned potential PET-MAD chose each cell's endings and arrangement. Our DFT code then relaxed all but the semiconductor's middle in r²SCAN (PAW, 480 eV). A barrier joins r²SCAN's Fermi level to the bulk's HSE06 band edges through the electrostatic potential in that middle, with spin–orbit coupling in the valence edge. It and the interface energy are means of the cell's two interfaces. The interface energy is against the bulk semiconductor and the strained contact, whose strain energy is the learned potential's, at the chemical potentials given, which are in the middle of any range that is left free, and against the pure element for any added atoms. That with no reservoir has each cell at the potentials that favour it least, of those that the two crystals allow with the difference between the two mixed elements held as given. A relaxation has settled once its forces are under 0.12 eV/Å and the next step promises under 0.03 eV, or once they are under 0.35 eV/Å and two steps have gained under 0.03 eV.", "check_against_measurements": {"summary": "This method failed its comparison with measurements on such contacts. Against 47 published barriers of cleanly laid contacts on III–V crystals, nearly all pure metals and two on an antimony-covered face, it was 0.30 eV off (root mean square), and 0.19 eV too low on average. The difference between two contacts on one crystal was 0.22 eV off, which is worse than the 0.17 eV of predicting none, though the difference between two semiconductors under one metal did beat that. These compounds, the ordered alloys and interface energies are unchecked. So these values are this method's, and aren't known to be a real contact's.", "properties": {}}, "notes": ["with one cell, the barrier is that of the arrangement found, and another search could give a different one", "every interface is clean and at 0 K; the search lets the outer 3 to 4 Å of each crystal mix, which for a reactive metal can take up most or all of the contact, as that may be only 11 Å thick", "the search is short and can miss the lowest arrangement, and the barriers have no image lowering or band bending", "the k-mesh is shifted to leave out the zone's centre, so states at a band's very edge aren't sampled; a negative barrier means that the Fermi level lies in the band, and its size is rough", "VASP supplied the band edges' small steps from the k-mesh to the true extrema, and the spin–orbit shift", "the two mixed elements' chemical potentials differ as the energies of formation of AlSb and GaSb do, or as nearly as the contact allows", "AlGaSb₂ is an ordered crystal, which stands for the alloy with equal parts", "a parent compound's calculated gap is 0.2 to 0.4 eV too narrow, so this crystal's is probably narrower than the real alloy's"], "electron_barrier_eV": 0.35, "hole_barrier_eV": 0.5, "hse06_band_gap_eV": 0.85, "interface_energy_J_per_m2": 1.43, "interface_energy_with_no_reservoir_J_per_m2": 1.83, "values_are": "means over the cells", "cells_without_a_result": 0, "barrier_standard_error_eV": 0.14, "barrier_standard_error_is": "from the 0.14 eV by which such a contact's cells usually scatter", "chemical_potentials_against_the_elements_eV": {"Al": -0.3, "Ga": -0.23, "Sb": -0.23, "V": -0.45, "C": -0.9}, "cells": [{"contact_face": "(110)", "contact_strains_percent": [0.5, -2.5], "area_angstrom2": 107.2, "formula": "C36Al24Ga28Sb52V84", "electron_barrier_eV": 0.35, "hole_barrier_eV": 0.5, "interface_energy_J_per_m2": 1.43, "rough_electron_barriers_at_the_semiconductors_upper_and_lower_faces_from_the_field_in_its_middle_eV": [0.26, 0.44], "k_mesh": [4, 2, 1], "largest_force_eV_per_angstrom": 0.078, "relaxation_settled": true, "thickest_mixed_layer_angstrom": 0.0, "contact_atoms": 120, "contact_atoms_over_3.6_angstrom_from_the_semiconductors": 66, "structure_from_the_learned_potential": {"lattice_angstrom": [[8.716, 0.0, 0.0], [0.0, 12.304, 0.0], [-4.254, -2.582, 39.531]], "species": ["V", "V", "V", "V", "C", "C", "V", "C", "C", "C", "V", "C", "V", "V", "C", "V", "C", "C", "V", "V", "V", "C", "C", "C", "V", "V", "V", "V", "V", "V", "V", "V", "V", "V", "V", "V", "Ga", "Ga", "Ga", "Ga", "Sb", "Sb", "Sb", "Sb", "Sb", "Sb", "Sb", "Al", "Al", "Al", "Sb", "Al", "Ga", "Ga", "Sb", "Sb", "Ga", "Sb", "Sb", "Ga", "Sb", "Al", "Sb", "Al", "Sb", "Al", "Sb", "Al", "Ga", "Sb", "Ga", "Sb", "Ga", "Sb", "Ga", "Sb", "Sb", "Al", "Sb", "Al", "Sb", "Al", "Sb", "Al", "Ga", "Sb", "Ga", "Sb", "Ga", "Sb", "Ga", "Sb", "Sb", "Al", "Sb", "Al", "Sb", "Al", "Sb", "Al", "Ga", "Sb", "Ga", "Sb", "Ga", "Sb", "Ga", "Sb", "Al", "Al", "Sb", "Al", "Sb", "Sb", "Sb", "Al", "Sb", "Ga", "Ga", "Sb", "Ga", "Sb", "Ga", "Sb", "Sb", "Al", "Al", "Sb", "Al", "Sb", "Sb", "Al", "Sb", "Ga", "Sb", "Sb", "Sb", "Ga", "Ga", "Ga", "V", "V", "V", "V", "V", "V", "V", "V", "V", "V", "V", "V", "V", "C", "C", "C", "V", "V", "C", "V", "C", "C", "V", "V", "C", "C", "C", "C", "C", "C", "V", "V", "V", "V", "V", "V", "V", "V", "V", "V", "V", "V", "V", "V", "V", "V", "V", "V", "V", "V", "V", "V", "V", "V", "C", "C", "C", "C", "C", "C", "C", "C", "C", "C", "C", "C", "V", "V", "V", "V", "V", "V", "V", "V", "V", "V", "V", "V", "V", "V", "V", "V", "V", "V"], "cartesian_positions_angstrom": [[0.22, 5.758, -15.629], [6.015, 9.853, -15.611], [3.129, 1.642, -15.629], [4.139, 6.37, -15.601], [7.972, 4.011, -15.631], [5.078, 1.941, -15.621], [1.22, 10.46, -15.596], [2.164, 12.199, -15.607], [2.169, 6.065, -15.594], [7.968, 10.138, -15.594], [7.037, 2.268, -15.596], [5.059, 8.109, -15.573], [0.764, 3.031, -14.785], [4.652, 3.673, -14.715], [2.706, 3.378, -14.709], [7.553, 11.87, -14.702], [8.542, 1.29, -14.693], [2.712, 9.496, -14.66], [3.636, 11.226, -14.668], [6.538, 7.131, -14.651], [1.717, 7.768, -14.646], [5.606, 11.566, -14.647], [8.502, 7.446, -14.639], [5.626, 5.404, -14.63], [5.199, 1.038, -13.834], [7.282, 4.542, -13.828], [2.413, 5.174, -13.809], [8.171, 9.246, -13.803], [1.412, 0.416, -13.811], [4.299, 8.626, -13.791], [1.705, 9.905, -12.992], [5.66, 10.62, -12.903], [7.884, 1.824, -12.899], [2.937, 2.658, -12.88], [8.587, 6.48, -12.846], [4.726, 5.711, -12.84], [5.631, 3.187, -12.426], [0.64, 3.971, -12.385], [8.287, 11.365, -12.318], [3.417, 12.103, -12.271], [2.478, 7.307, -12.031], [6.358, 7.928, -12.014], [6.118, 0.687, -11.23], [1.219, 1.308, -11.179], [4.466, 4.686, -10.138], [8.627, 4.965, -9.897], [4.077, 10.681, -9.904], [2.078, 8.93, -9.84], [6.661, 3.123, -9.803], [2.147, 3.424, -9.757], [8.708, 10.584, -9.739], [6.388, 9.282, -9.723], [4.372, 6.046, -7.703], [4.346, 12.324, -7.68], [2.214, 1.645, -7.657], [6.581, 1.531, -7.635], [0.076, 0.021, -7.636], [6.452, 7.688, -7.61], [2.206, 7.6, -7.583], [8.674, 6.233, -7.557], [8.716, 10.772, -5.448], [6.537, 9.228, -5.448], [8.716, 4.62, -5.448], [6.537, 3.076, -5.448], [4.358, 10.772, -5.448], [2.179, 9.228, -5.448], [4.358, 4.62, -5.448], [2.179, 3.076, -5.448], [8.716, 0.0, -3.269], [6.537, 7.684, -3.269], [8.716, 6.152, -3.269], [6.537, 1.532, -3.269], [4.358, 0.0, -3.269], [2.179, 7.684, -3.269], [4.358, 6.152, -3.269], [2.179, 1.532, -3.269], [8.716, 10.772, -1.09], [6.537, 9.228, -1.09], [8.716, 4.62, -1.09], [6.537, 3.076, -1.09], [4.358, 10.772, -1.09], [2.179, 9.228, -1.09], [4.358, 4.62, -1.09], [2.179, 3.076, -1.09], [8.716, 0.0, 1.09], [6.537, 7.684, 1.09], [8.716, 6.152, 1.09], [6.537, 1.532, 1.09], [4.358, 0.0, 1.09], [2.179, 7.684, 1.09], [4.358, 6.152, 1.09], [2.179, 1.532, 1.09], [8.716, 10.772, 3.269], [6.537, 9.228, 3.269], [8.716, 4.62, 3.269], [6.537, 3.076, 3.269], [4.358, 10.772, 3.269], [2.179, 9.228, 3.269], [4.358, 4.62, 3.269], [2.179, 3.076, 3.269], [8.716, 0.0, 5.448], [6.537, 7.684, 5.448], [8.716, 6.152, 5.448], [6.537, 1.532, 5.448], [4.358, 0.0, 5.448], [2.179, 7.684, 5.448], [4.358, 6.152, 5.448], [2.179, 1.532, 5.448], [2.138, 9.254, 7.583], [2.184, 3.097, 7.59], [8.675, 10.784, 7.607], [6.523, 9.214, 7.625], [4.343, 10.76, 7.633], [8.703, 4.594, 7.645], [4.401, 4.582, 7.651], [6.554, 3.036, 7.663], [2.193, 7.516, 9.61], [8.655, 0.122, 9.7], [4.397, 0.07, 9.748], [2.156, 1.568, 9.76], [4.434, 6.159, 9.796], [6.578, 7.692, 9.843], [8.673, 6.068, 9.873], [6.502, 1.635, 9.966], [0.218, 10.561, 11.576], [2.439, 9.148, 11.609], [2.011, 3.34, 11.748], [4.517, 10.776, 11.905], [6.673, 9.242, 12.012], [8.389, 4.616, 12.201], [3.723, 5.351, 12.277], [6.675, 2.606, 12.547], [3.882, 2.092, 13.245], [1.65, 11.562, 13.576], [8.034, 0.618, 14.161], [7.158, 7.745, 14.166], [2.318, 8.55, 14.197], [5.362, 4.574, 14.332], [4.321, 11.944, 14.424], [1.384, 3.858, 14.48], [8.639, 10.089, 14.962], [7.888, 5.216, 14.986], [5.873, 2.009, 15.012], [2.001, 1.291, 15.024], [3.106, 5.965, 15.035], [5.059, 9.487, 15.036], [3.5, 3.262, 15.886], [2.411, 10.793, 15.903], [0.556, 7.304, 15.909], [6.364, 11.45, 15.914], [5.351, 6.66, 15.934], [8.28, 2.641, 15.965], [7.035, 8.825, 16.744], [2.145, 0.296, 16.758], [2.157, 6.45, 16.768], [5.062, 8.48, 16.761], [6.013, 4.103, 16.785], [3.123, 8.186, 16.77], [7.962, 10.565, 16.766], [0.194, 12.311, 16.774], [5.056, 2.356, 16.798], [7.959, 4.406, 16.808], [1.216, 4.738, 16.811], [4.108, 0.627, 16.84], [8.511, 7.85, 17.686], [2.686, 9.908, 17.688], [2.702, 3.759, 17.703], [5.605, 11.953, 17.707], [8.491, 1.718, 17.714], [5.593, 5.814, 17.722], [4.639, 10.209, 17.696], [1.729, 2.027, 17.709], [0.716, 9.59, 17.715], [7.544, 6.111, 17.738], [3.626, 5.498, 17.746], [6.522, 1.397, 17.764], [1.35, 6.946, 18.566], [4.24, 2.844, 18.564], [7.155, 11.035, 18.552], [5.254, 7.592, 18.563], [8.152, 3.484, 18.587], [2.326, 11.678, 18.551], [1.823, 4.219, 19.5], [4.723, 0.111, 19.486], [7.644, 8.314, 19.483], [5.74, 4.855, 19.504], [8.645, 0.75, 19.486], [2.833, 8.947, 19.481], [5.341, 9.783, 20.325], [8.245, 5.688, 20.334], [2.427, 1.587, 20.326], [3.449, 6.297, 20.34], [6.352, 2.196, 20.337], [0.547, 10.396, 20.324], [1.48, 5.985, 20.369], [4.38, 1.883, 20.356], [7.293, 10.084, 20.355], [4.387, 8.034, 20.36], [7.29, 3.938, 20.373], [1.484, 12.135, 20.35], [7.833, 7.392, 21.279], [2.022, 3.294, 21.281], [4.929, 11.49, 21.268], [4.924, 5.346, 21.288], [7.836, 1.241, 21.27], [2.023, 9.442, 21.269], [3.975, 3.593, 21.305], [6.884, 11.794, 21.3], [1.07, 7.692, 21.305], [5.862, 7.084, 21.309], [0.051, 2.983, 21.31], [2.957, 11.18, 21.298], [3.571, 8.527, 22.145], [6.485, 4.437, 22.153], [0.67, 0.319, 22.129], [7.489, 9.16, 22.142], [1.672, 5.06, 22.165], [4.571, 0.953, 22.13], [4.061, 5.787, 23.086], [6.987, 1.72, 23.061], [1.167, 9.884, 23.07], [7.963, 6.432, 23.082], [2.156, 2.343, 23.079], [5.073, 10.53, 23.062]]}, "structure_relaxed_in_r2scan": {"lattice_angstrom": [[8.716, 0.0, 0.0], [0.0, 12.304, 0.0], [-4.29, -2.582, 39.505]], "species": ["V", "V", "V", "V", "C", "C", "V", "C", "C", "C", "V", "C", "V", "V", "C", "V", "C", "C", "V", "V", "V", "C", "C", "C", "V", "V", "V", "V", "V", "V", "V", "V", "V", "V", "V", "V", "Ga", "Ga", "Ga", "Ga", "Sb", "Sb", "Sb", "Sb", "Sb", "Sb", "Sb", "Al", "Al", "Al", "Sb", "Al", "Ga", "Ga", "Sb", "Sb", "Ga", "Sb", "Sb", "Ga", "Sb", "Al", "Sb", "Al", "Sb", "Al", "Sb", "Al", "Ga", "Sb", "Ga", "Sb", "Ga", "Sb", "Ga", "Sb", "Sb", "Al", "Sb", "Al", "Sb", "Al", "Sb", "Al", "Ga", "Sb", "Ga", "Sb", "Ga", "Sb", "Ga", "Sb", "Sb", "Al", "Sb", "Al", "Sb", "Al", "Sb", "Al", "Ga", "Sb", "Ga", "Sb", "Ga", "Sb", "Ga", "Sb", "Al", "Al", "Sb", "Al", "Sb", "Sb", "Sb", "Al", "Sb", "Ga", "Ga", "Sb", "Ga", "Sb", "Ga", "Sb", "Sb", "Al", "Al", "Sb", "Al", "Sb", "Sb", "Al", "Sb", "Ga", "Sb", "Sb", "Sb", "Ga", "Ga", "Ga", "V", "V", "V", "V", "V", "V", "V", "V", "V", "V", "V", "V", "V", "C", "C", "C", "V", "V", "C", "V", "C", "C", "V", "V", "C", "C", "C", "C", "C", "C", "V", "V", "V", "V", "V", "V", "V", "V", "V", "V", "V", "V", "V", "V", "V", "V", "V", "V", "V", "V", "V", "V", "V", "V", "C", "C", "C", "C", "C", "C", "C", "C", "C", "C", "C", "C", "V", "V", "V", "V", "V", "V", "V", "V", "V", "V", "V", "V", "V", "V", "V", "V", "V", "V"], "cartesian_positions_angstrom": [[0.223, 5.736, -15.583], [6.025, 9.837, -15.6], [3.13, 1.632, -15.633], [4.151, 6.34, -15.585], [7.961, 3.984, -15.6], [5.088, 1.91, -15.595], [1.241, 10.431, -15.591], [2.168, 12.181, -15.578], [2.169, 6.045, -15.566], [7.979, 10.095, -15.58], [7.06, 2.227, -15.601], [5.064, 8.082, -15.548], [0.795, 3.011, -14.797], [4.679, 3.649, -14.697], [2.73, 3.372, -14.685], [7.591, 11.85, -14.678], [8.563, 1.278, -14.651], [2.743, 9.474, -14.646], [3.662, 11.217, -14.666], [6.551, 7.104, -14.604], [1.73, 7.762, -14.624], [5.638, 11.554, -14.629], [8.515, 7.431, -14.596], [5.631, 5.387, -14.591], [5.194, 1.024, -13.81], [7.266, 4.482, -13.811], [2.41, 5.168, -13.796], [8.184, 9.227, -13.81], [1.451, 0.42, -13.779], [4.309, 8.574, -13.787], [1.693, 9.92, -13.028], [5.691, 10.521, -12.947], [7.779, 1.813, -12.897], [2.964, 2.596, -12.882], [8.575, 6.343, -12.848], [4.676, 5.735, -12.818], [5.593, 3.223, -12.368], [0.67, 3.901, -12.384], [8.314, 11.355, -12.277], [3.44, 12.001, -12.246], [2.474, 7.332, -12.026], [6.411, 7.937, -12.006], [5.982, 0.696, -11.214], [1.142, 1.316, -11.181], [4.519, 4.712, -10.121], [8.677, 5.068, -9.933], [4.052, 10.664, -9.867], [2.032, 8.926, -9.824], [6.805, 3.149, -9.901], [2.169, 3.446, -9.822], [8.647, 10.597, -9.72], [6.352, 9.256, -9.692], [4.351, 6.04, -7.699], [4.343, 12.341, -7.677], [2.211, 1.67, -7.69], [6.579, 1.569, -7.684], [0.066, 0.045, -7.628], [6.442, 7.664, -7.58], [2.186, 7.599, -7.561], [8.669, 6.221, -7.552], [8.716, 10.772, -5.448], [6.537, 9.228, -5.448], [8.716, 4.62, -5.448], [6.537, 3.076, -5.448], [4.358, 10.772, -5.448], [2.179, 9.228, -5.448], [4.358, 4.62, -5.448], [2.179, 3.076, -5.448], [8.716, 0.0, -3.269], [6.537, 7.684, -3.269], [8.716, 6.152, -3.269], [6.537, 1.532, -3.269], [4.358, 0.0, -3.269], [2.179, 7.684, -3.269], [4.358, 6.152, -3.269], [2.179, 1.532, -3.269], [8.716, 10.772, -1.09], [6.537, 9.228, -1.09], [8.716, 4.62, -1.09], [6.537, 3.076, -1.09], [4.358, 10.772, -1.09], [2.179, 9.228, -1.09], [4.358, 4.62, -1.09], [2.179, 3.076, -1.09], [8.716, 0.0, 1.09], [6.537, 7.684, 1.09], [8.716, 6.152, 1.09], [6.537, 1.532, 1.09], [4.358, 0.0, 1.09], [2.179, 7.684, 1.09], [4.358, 6.152, 1.09], [2.179, 1.532, 1.09], [8.716, 10.772, 3.269], [6.537, 9.228, 3.269], [8.716, 4.62, 3.269], [6.537, 3.076, 3.269], [4.358, 10.772, 3.269], [2.179, 9.228, 3.269], [4.358, 4.62, 3.269], [2.179, 3.076, 3.269], [8.716, 0.0, 5.448], [6.537, 7.684, 5.448], [8.716, 6.152, 5.448], [6.537, 1.532, 5.448], [4.358, 0.0, 5.448], [2.179, 7.684, 5.448], [4.358, 6.152, 5.448], [2.179, 1.532, 5.448], [2.173, 9.275, 7.595], [2.223, 3.09, 7.592], [8.706, 10.827, 7.625], [6.563, 9.24, 7.62], [4.382, 10.79, 7.643], [8.74, 4.598, 7.635], [4.442, 4.576, 7.623], [6.592, 3.021, 7.686], [2.281, 7.508, 9.591], [8.67, 0.149, 9.748], [4.47, 0.084, 9.784], [2.212, 1.553, 9.751], [4.532, 6.132, 9.777], [6.653, 7.706, 9.81], [8.756, 6.088, 9.85], [6.537, 1.716, 10.057], [0.315, 10.556, 11.573], [2.514, 9.076, 11.638], [2.233, 3.402, 11.67], [4.571, 10.728, 11.918], [6.767, 9.227, 12.022], [8.63, 4.653, 12.172], [3.844, 5.456, 12.273], [6.734, 2.886, 12.664], [3.846, 2.044, 13.3], [1.574, 11.634, 13.606], [7.996, 0.623, 14.169], [7.114, 7.674, 14.159], [2.227, 8.545, 14.229], [5.283, 4.524, 14.33], [4.288, 11.917, 14.402], [1.338, 3.874, 14.485], [8.564, 10.029, 14.968], [7.774, 5.125, 14.974], [5.876, 2.008, 14.996], [1.944, 1.342, 15.077], [3.132, 5.978, 15.061], [5.075, 9.526, 15.045], [3.456, 3.266, 15.889], [2.382, 10.777, 15.913], [0.503, 7.317, 15.929], [6.365, 11.466, 15.91], [5.346, 6.65, 15.949], [8.255, 2.632, 15.953], [6.999, 8.808, 16.72], [2.123, 0.275, 16.759], [2.103, 6.442, 16.744], [5.027, 8.46, 16.743], [5.967, 4.089, 16.814], [3.086, 8.174, 16.763], [7.926, 10.551, 16.769], [0.158, 12.291, 16.797], [5.02, 2.342, 16.778], [7.925, 4.389, 16.813], [1.176, 4.72, 16.839], [4.082, 0.61, 16.838], [8.483, 7.841, 17.686], [2.673, 9.905, 17.682], [2.684, 3.751, 17.704], [5.595, 11.951, 17.692], [8.48, 1.72, 17.706], [5.566, 5.824, 17.73], [4.627, 10.191, 17.692], [1.722, 1.998, 17.731], [0.686, 9.583, 17.72], [7.518, 6.09, 17.746], [3.593, 5.5, 17.729], [6.496, 1.394, 17.757], [1.342, 6.932, 18.568], [4.232, 2.851, 18.577], [7.139, 11.025, 18.562], [5.234, 7.614, 18.567], [8.13, 3.477, 18.596], [2.315, 11.678, 18.558], [1.789, 4.198, 19.493], [4.69, 0.099, 19.466], [7.611, 8.297, 19.464], [5.698, 4.834, 19.49], [8.614, 0.719, 19.468], [2.8, 8.924, 19.461], [5.307, 9.776, 20.307], [8.21, 5.682, 20.323], [2.397, 1.572, 20.32], [3.422, 6.271, 20.334], [6.331, 2.172, 20.326], [0.526, 10.363, 20.307], [1.445, 5.965, 20.368], [4.351, 1.865, 20.359], [7.26, 10.065, 20.358], [4.347, 8.017, 20.361], [7.252, 3.922, 20.377], [1.448, 12.113, 20.352], [7.819, 7.39, 21.268], [2.007, 3.288, 21.278], [4.916, 11.488, 21.257], [4.914, 5.341, 21.282], [7.83, 1.234, 21.253], [2.015, 9.434, 21.261], [3.959, 3.576, 21.317], [6.87, 11.781, 21.309], [1.058, 7.676, 21.314], [5.837, 7.088, 21.31], [0.027, 2.986, 21.318], [2.939, 11.179, 21.306], [3.565, 8.528, 22.161], [6.47, 4.435, 22.166], [0.656, 0.313, 22.14], [7.483, 9.157, 22.149], [1.653, 5.056, 22.177], [4.569, 0.951, 22.142], [4.026, 5.734, 23.074], [6.97, 1.7, 23.042], [1.137, 9.852, 23.06], [7.928, 6.418, 23.061], [2.112, 2.327, 23.068], [5.037, 10.505, 23.05]]}}], "notes_on_the_results": {"notes": ["the search could add or remove atoms at the chemical potentials given, as if from a reservoir, and the interface energy includes what that gained; had the two crystals been their only source, with pure elements left over or the alloy's proportions shifted, the same cells would give 1.83 J/m², or less if those elements reacted in turn"]}, "run_times": ["structure search with the learned potential PET-MAD, 4 runs (158 to 266 atoms): 941 to 1,722 s each on 16 vCPUs (AMD EPYC).", "r²SCAN relaxation in our DFT code (224 atoms): 183 s on 60 vCPUs (AMD EPYC).", "r²SCAN single point in our DFT code (224 atoms): 406 s on 60 vCPUs (AMD EPYC)."]}